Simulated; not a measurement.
{"formula": "K2NaScF6", "space_group": "I4/m", "property": "refractive index and optical absorption", "method": {"name": "r²SCAN by independent particles, moved to HSE06's gap, without excitons, local fields, phonons or spin–orbit coupling", "program": "dft", "known_error": "In our tests on 54 crystals with direct gaps over 1.2 eV, it missed the refractive index measured below the gap by 3% on average, while Abbe numbers were about a quarter too high, and absorption near the edge was often only half the measured."}, "notes": ["The onsets rest on HSE06's gap, which is too narrow in such halides, and leave out excitons, which lower a real edge and so take back part of that error. In our tests on five, that gap lay from 1.5 eV under the measured edge of absorption to 0.3 above it.", "The remaining notes are on the crystal's structure and ground state.", "The gap of a halide in r²SCAN is typically 25 to 35% too narrow, by our tests."], "values": {"refractive_index_at_long_wavelengths": 1.43, "electronic_permittivity": 2.03, "refractive_index_at_589_nm": 1.43, "birefringence_at_long_wavelengths": 0.002, "birefringence_at_589_nm": 0.002, "abbe_number": 91, "onset_of_direct_absorption_at_1_per_μm_eV": 9.4, "onset_above_band_gap_eV": 0.07, "onset_of_direct_absorption_at_10_per_μm_eV": 9.55, "direct_absorption_at_589_nm_per_μm": 0, "efficiency_of_an_ideal_solar_cell_0.5_μm_thick_by_direct_absorption_percent": 0.0}, "structure": {"cell": {"a": 5.918, "c": 8.524}, "sites": [["K", "4d", 0, 0.5, 0.25], ["Na", "2a", 0, 0, 0], ["Sc", "2b", 0, 0, 0.5], ["F", "4e", 0, 0, 0.2636], ["F", "8h", 0.2197, 0.3081, 0]], "relaxed_in": "r²SCAN", "starting_structure": "a calculated one from the Open Quantum Materials Database"}, "ground_state": {"method": "r²SCAN", "program": "dft", "energy_above_hull_meV_per_atom": 0, "magnetic_order": "none"}, "notes_on_the_results": {"notes": ["Every transition is moved up by 1.41 eV, which makes the least direct gap 9.33 eV, as in HSE06. That is also its band gap.", "The transition across r²SCAN's least direct gap, at Γ, is forbidden or nearly so: its Kane energy 2|p|²/m is under 0.01 eV. The first transition at that point whose mean Kane energy is 1 eV or more lies 0.20 eV higher.", "The polarisations' onsets lie close together: their spread, from where one reaches 1 per μm to where all do, is 0.02 eV.", "Up to 16 eV, the mean ε₂, smoothed by 0.1 eV, has peaks of 3.0 at 9.9 eV, 2.8 at 12.0 eV, 2.3 at 12.9 eV and 1.0 at 15.1 eV."]}, "run_times": {"this_property": ["HSE06 single point with band energies (10 atoms, 4×4×4 k-mesh, bands at 1 k-point): 8 s on 16 vCPUs (Intel Xeon).", "r²SCAN single point with independent-particle optics (10 atoms, 5×5×5 k-mesh, 84 bands, k·p interpolation between the k-points): 62 s on 4 vCPUs (Intel Xeon).", "r²SCAN single point with independent-particle optics (10 atoms, 5×5×5 k-mesh, 1 k-point for the optics, 31 empty bands): 13 s on 4 vCPUs (Intel Xeon).", "Together these used 7.1 vCPU-minutes."]}}